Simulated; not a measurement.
{"formula": "WSb2O6", "space_group": "P-1", "property": "point defect", "of": {"defect": "interstitial Sb"}, "method": {"name": "r²SCAN supercell at one k-point, searched from several starting structures in PBEsol, corrected for its size, and set against HSE06's band edges", "program": "VASP 6.6.1, with our DFT code for the band edges and the permittivity, and pydefect 0.10.1 for the correction"}, "notes": ["Charges from +5 to +1 were calculated, in a supercell of 72 atoms whose images lie 10.0 Å apart. There, at one mean-value k-point, away from Γ, VASP relaxed 19 defect structures with PBEsol, and then, with r²SCAN, the best at each charge that the defect held. A relaxation stops, often at its first step in the second functional, once it is predicted to gain under 4 meV more in the first or 8 meV in the second, and that gain is counted. One that runs out of steps may have up to 50 meV left. The size correction (after Kumagai and Oba) uses a static permittivity of 19 to 76 by axis.", "The remaining notes are on the crystal's structure and ground state.", "The gap in r²SCAN is typically 20 to 30% too narrow, by our tests."], "caution": "Some of these results are doubtful; see the notes after them.", "structure": {"cell": {"a": 7.471, "b": 7.501, "c": 10.252, "alpha": 70.81, "beta": 71.17, "gamma": 83.31}, "sites": [["W", "2i", 0.2277, 0.2714, 0.0107], ["W", "2i", 0.2681, 0.7734, -0.0002], ["Sb", "2i", 0.0683, 0.1255, 0.671], ["Sb", "2i", 0.1279, 0.5683, 0.6682], ["Sb", "2i", 0.3787, 0.9235, 0.3335], ["Sb", "2i", 0.425, 0.374, 0.3319], ["O", "2i", 0.0246, 0.7439, 0.9432], ["O", "2i", 0.0895, 0.7337, 0.1866], ["O", "2i", 0.1241, 0.8023, 0.434], ["O", "2i", 0.1942, 0.3774, 0.5635], ["O", "2i", 0.2424, 0.0895, 0.1852], ["O", "2i", 0.2504, 0.4747, 0.0599], ["O", "2i", 0.2453, 0.0253, 0.9435], ["O", "2i", 0.2659, 0.4031, 0.813], ["O", "2i", 0.3079, 0.1173, 0.4354], ["O", "2i", 0.3833, 0.69, 0.5626], ["O", "2i", 0.4011, 0.7576, 0.8147], ["O", "2i", 0.4749, 0.7541, 0.0577]], "relaxed_in": "r²SCAN", "starting_structure": "a calculated one from the Materials Cloud three-dimensional crystals database, as copied in the data set Massive Atomic Diversity"}, "values": {"host_band_gap_eV": 2.44, "stable_charges": [5, 3, 2], "further_charges_may_be_stable": true, "transition_levels": [{"charges": "+5/+3", "above_valence_band_eV": 0.84, "below_conduction_band_eV": 1.61}, {"charges": "+3/+2", "above_valence_band_eV": null, "below_conduction_band_eV": null}], "formation_energy_with_fermi_level_at_valence_band_top_eV": {"+5": -5.37, "+4": -4.45, "+3": -3.7, "+2": null}, "formation_energy_with_fermi_level_in_mid_gap_eV": -0.03, "growth_for_these_energies": {"favours_the_defect": "most", "chemical_potentials_from_elements_at_0_K_eV": {"Sb": 0.0}, "in_equilibrium_with": ["elemental Sb"]}, "opposite_growth": {"chemical_potentials_from_elements_at_0_K_eV": {"Sb": -0.98}, "in_equilibrium_with": ["solid WO₃ from the Materials Project", "solid SbO₂ from the Materials Project"], "adds_to_formation_energy_eV": 0.98}, "capture_of_a_carrier": {"charge_before": 5, "captures": "electron", "zero_phonon_line_eV": 1.52, "relaxation_energy_eV": 1.06, "mean_phonon_energy_meV": null, "huang_rhys_factor": null, "classical_barrier_to_nonradiative_capture_eV": null, "emission_peak_if_radiative_eV": null, "emission_width_at_300_K_eV": null}}, "ground_state": {"method": "r²SCAN", "program": "our DFT code", "energy_above_hull_meV_per_atom": 0, "magnetic_order": "none"}, "notes_on_the_results": {"notes": ["Aligned by the mean electrostatic potential, HSE06's valence-band top lies 0.42 eV below r²SCAN's, and its conduction-band bottom 0.30 eV above r²SCAN's, whose gap is 1.72 eV with the supercell's settings. These values leave out spin–orbit coupling, which narrows the ground state's gap by 0.02 eV. Unless it is said below, a deep level stays put while those edges move, so its depth changes by that edge's shift.", "The level (+5/+3) takes more than one electron at once, but there the charge +4 lies 0.09 eV higher, so near that a negative U isn't shown. The level (+3/+2) isn't settled: at a charge of +2, its electron might trap itself in so polar a crystal, and no distortion that would trap it was calculated. It isn't known whether the defect can turn negative.", "At a charge of +3, it has 3 O at 1.98 to 2.08 Å, and one Sb atom has moved 1.5 Å away from it. At a charge of +5, it has 5 O at 1.97 to 2.10 Å, and one Sb atom has moved 1.5 Å away from it.", "At a charge of +1 it or the atoms near it can rearrange, but the best such structure that was found misses being stable by 0.70 eV where it comes nearest: it has 3 O at 1.98 to 2.22 Å, and one O atom has moved 1.6 Å away from it.", "At a charge of +5 the defect can capture an electron from the conduction-band bottom, which frees 1.52 eV. The atoms then rearrange, by 46.3 amu^½ Å in mass-weighted distance, and give 1.06 eV to phonons, so the emission peaks at 0.45 eV. Of that relaxation, 0.09 eV is the correction for the cell's size, mostly for the ions' polarisation beyond it. The motion and its forces are only those within the cell. An atom moves by 1.5 Å or more, so that distance is too long if a like site lies nearer. By the forces that set off that motion, the phonons' mean energy is 38 meV, and so the Huang–Rhys factor is 28. That makes the band 0.47 eV wide at half its height in the cold, and 0.60 eV at 300 K. The two states' parabolas cross 0.05 eV up, which is the classical barrier to capture without light. Any error in HSE06's gap passes into these energies. This capture is at the level (+5/+4), 0.93 eV above the valence-band top and 1.52 eV below the conduction-band bottom. That isn't among the levels above, since the state at a charge of +4 misses being stable by 0.09 eV where it comes nearest. In that state, with one unpaired electron and 50% of the atoms' spin on two Sb and two O, it has 3 O at 1.96 to 2.04 Å, and one Sb atom has moved 1.6 Å away from it. One pair of parabolas doesn't describe so long a move, so the phonons' energy, the Huang–Rhys factor and the barrier can't be trusted. By these energies so much of what the capture frees goes to phonons that it would hardly give light, so its peak and width are only for information. In our tests in GaN, this method's emission peaks were 0.15 to 0.9 eV too low.", "At a charge of +5 the correction for the cell's size is 2.1 eV. It takes the charge as a point, and hasn't been tested here at so high a charge, so what rests on that state is less sure than usual.", "These further numbers aren't settled. By r²SCAN's own states, at +5, +4, +3, +2 and +1, the metastable (+2/+1) lies 1.12 eV above the valence-band top, and (+3/+2) lies 1.87 eV inside the conduction band.", "Whether a charge more negative than +2 is stable isn't known, since that turns on an energy that this method can't give.", "These numbers aren't settled, and are only for information. With the Fermi level at the valence-band top, the formation energy came out at −1.35 eV or less at a charge of +2, 1.05 eV or less at +1 and 3.48 eV or less at 0. A bound isn't a run's energy, but that of the next charge with a weakly bound carrier added.", "O₂ is taken as no richer than at 1000 K and 1 bar, and all else is at 0 K. With the Fermi level less than 1.23 eV above the valence-band top its energy is below zero, so it would form until it had pushed the Fermi level back.", "The size correction reaches 2.1 eV, so the energy at a charge of +5 and +4 is less sure. Each charge's spin was chosen at a k-point that splits degenerate levels, and in PBEsol unless another came close there, so a higher one may be the true one. Only its likeliest places were calculated, so a lower one may have been missed. Only the nearest neighbours are listed, so longer bonds may be left out. In such a compound of W, HSE06's gap may be too wide as well as too narrow, and the levels' depths err with it. The edges' error also passes into the formation energies of charged states, and of those with a shallow or localised carrier."], "on_the_method": {"known_error": "This sort of defect wasn't checked systematically, but donors' levels deeper than 0.1 eV were 0.4 eV from measured ones on average, and anion vacancies' 0.6 eV; formation energies were 0.5 eV off for Schottky and Frenkel pairs, nearly all in halides, and a like calculation of neutral oxygen vacancies was 0.8 eV off."}}, "run_times": {"this_property": ["Our DFT code, r²SCAN single point (36 atoms, 18 k-points): 23 s on 4 vCPUs (Intel Xeon 6975P-C).", "Our DFT code, HSE06 single point (36 atoms, 18 k-points): 93 s on 32 vCPUs (AMD EPYC).", "Our DFT code, r²SCAN single point with band energies (36 atoms, 45 k-points, bands at 4 k-points): 56 s on 4 vCPUs (Intel Xeon 6975P-C).", "Our DFT code, r²SCAN DFPT Γ-point phonons, permittivity and Born charges with their ground state (36 atoms, 40 k-points, further k-points of its own for the field's response): 6.6 min on 16 vCPUs (AMD EPYC).", "Our DFT code, r²SCAN DFPT Γ-point phonons with their ground state (36 atoms, 140 k-points): 23 min on 16 vCPUs (AMD EPYC).", "pydefect, finite-size charge corrections, 26 runs: 2 to 3 s each on 4 vCPUs, summing to 63 s.", "Its runs, timed or not, include those on the perfect crystal, and any on an element, but not those behind its hull of competing phases."]}}